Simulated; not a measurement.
{"formula": "Cu8Zn3Si", "space_group": "P1", "property": "Bader charges", "method": {"name": "r²SCAN, with Bader's analysis of the density", "program": "our DFT code", "known_error": "In our tests on over 100 crystals, our DFT code's and VASP's mean charges of an element differed by 0.01 e in the median, and by about 0.3 e at most, in perchlorates, where our DFT code's match a calculation with all the electrons."}, "notes": ["A Bader charge is not an oxidation state: in a salt it's usually smaller, and in an alloy it also counts how the atoms share the space.", "Our own script averages the atoms' charges, and gives any maximum of the density on a bond between two like atoms of a non-metal or metalloid to those atoms.", "Electrons between the atoms, as in an electride, count as an atom's unless the density has a maximum there."], "structure": {"cell": {"a": 4.425, "b": 5.102, "c": 6.854, "alpha": 78.88, "beta": 78.31, "gamma": 73.7}, "sites": [["Cu", "1a", 0, 0, 0], ["Cu", "1a", 0.0065, 0.1636, 0.3393], ["Cu", "1a", 0.0175, 0.8327, 0.6656], ["Cu", "1a", 0.5006, 0.4981, 0.4985], ["Cu", "1a", 0.508, 0.3234, 0.1744], ["Cu", "1a", 0.5107, 0.6639, 0.83], ["Cu", "1a", 0.5131, 0.1612, 0.8302], ["Cu", "1a", 0.9872, 0.6714, 0.3352], ["Zn", "1a", 0.0058, 0.3356, 0.6679], ["Zn", "1a", 0.0164, 0.4945, 0.0051], ["Zn", "1a", 0.4903, 0.8303, 0.1622], ["Si", "1a", 0.5207, 0.9923, 0.5058]], "relaxed_in": "r²SCAN", "starting_structure": "a calculated one from the Alexandria database"}, "values": {"mean_charges_e": {"Cu": -0.08, "Zn": 0.22, "Si": -0.02}, "mean_basin_volumes_Å3": {"Cu": 11.9, "Zn": 11.7, "Si": 13.8}}, "ground_state": {"method": "r²SCAN", "program": "our DFT code", "energy_above_hull_meV_per_atom": 27, "magnetic_order": "none"}, "run_times": {"this_property": ["Our DFT code, r²SCAN single point with Bader charges (12 atoms, 660 k-points): 60 s on 16 vCPUs (AMD EPYC)."]}}